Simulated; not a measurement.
{"formula": "MgFe6Al6", "space_group": "Immm", "property": "orbital make-up of the electronic states", "method": {"name": "r²SCAN, with Löwdin's projections of the states", "program": "our DFT code", "known_error": "In our tests on 61 crystals, our DFT code and VASP agreed within 0.05 eV on a centre and 1 point on a share nine times in ten, but another choice of orbitals often changes a share by 10 to 60% of itself, and typically moves a centre by 0.1 eV, or by 0.3 for an early metal's d and 0.7 for a metal's p."}, "notes": ["Our DFT code projects the states on free atoms' orbitals, made orthogonal by Löwdin's method, and our own script averages over energy, so counts and shares are approximate.", "A shell's centre is the mean energy of the middle 80% of its filled states, over all its element's atoms, and its marks are the means around their 10% and 90% points. Its count includes its share of the bonds, so a formally empty shell has one too.", "Energies are from the Fermi level, and states are counted down to −12 eV, or −17 for Al 3p. A shell may have gaps between its marks, so its centre is a mean and needn't be a level. Weight in a distant band can pull a mark far out, and the centre too.", "Densities of states are of both spins, and are converged to about 5%, except beside narrow peaks and in dips. Those at the Fermi level are averaged over about 0.1 eV, so beside a steep edge they take in its tail.", "The rest of the states lies in shells that aren't named, such as most elements' outer s, or in no orbital, as between the atoms. Most metals' empty p shells aren't projected on, so their neighbours' counts and shares take in part of that weight.", "The remaining notes are on the crystal's structure and ground state.", "r²SCAN puts the magnetic metals Cr, Fe and Co too low in energy beside many of their compounds, so one that has been made can seem unstable, most of all where that element is among its competing phases.", "r²SCAN can give a metal moments that are too large, or that the real one lacks, and can choose the wrong order."], "values": {"filled_shells": {"Fe 3d": {"electrons_per_atom": 6.8, "centre_eV": -2.46, "lower_mark_eV": -4.4, "upper_mark_eV": -0.9}, "Al 3p": {"electrons_per_atom": 2.5, "centre_eV": -3.59, "lower_mark_eV": -7.5, "upper_mark_eV": -0.8}}, "states_at_the_fermi_level_per_eV_per_atom": 0.31, "mean_states_per_eV_per_atom_in_ranges_from_the_fermi_level": {"−1.5 to 0 eV": 0.7, "−0.3 to 0 eV": 0.41, "0 to 0.3 eV": 0.37, "0 to 1.5 eV": 0.51}, "shares_at_the_fermi_level_percent": {"Fe 3d": 64, "Al 3p": 26, "the rest": 10}, "states_at_the_fermi_level_per_eV_per_atom_of_its_element": {"Fe 3d": 0.44, "Al 3p": 0.18}}, "structure": {"cell": {"a": 4.953, "b": 8.467, "c": 8.572}, "sites": [["Mg", "2a", 0, 0, 0], ["Fe", "4h", 0, 0.2586, 0.5], ["Fe", "8k", 0.25, 0.25, 0.25], ["Al", "4g", 0, 0.3287, 0], ["Al", "4i", 0, 0, 0.343], ["Al", "4j", 0.5, 0, 0.1844]], "relaxed_in": "r²SCAN", "starting_structure": "a calculated one from the Alexandria database"}, "ground_state": {"method": "r²SCAN", "program": "our DFT code", "energy_above_hull_meV_per_atom": 15, "magnetic_order": "antiferromagnetic"}, "notes_on_the_results": {"notes": ["Within 1.5 eV of the Fermi level the density of states, per eV and atom and averaged over about 0.1 eV, is highest (1.20) at the lower end of that range. Within 1.5 eV of the Fermi level it is lowest (0.31) at the Fermi level."]}, "run_times": {"this_property": ["Our DFT code, r²SCAN single point with density of states (26 atoms, 140 k-points, 832-point k-mesh for the density of states, spin-polarised): 60 s on 16 vCPUs (AMD EPYC)."]}}